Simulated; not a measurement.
{"formula": "V6O13", "space_group": "C2/m", "property": "relaxed structure and formation energy", "method": {"name": "r²SCAN", "program": "dft", "known_error": "On oxides and halides in our tests, it missed measured formation enthalpies by 0.07 eV per atom and volumes by 1% on average."}, "notes": ["A learned potential took the relaxation's first steps, and DFT finished it. No distortion of lower symmetry was looked for, except any that an order of spins or orbitals brings, so the crystal may be unstable against one.", "The hull is built from a list of measured and predicted phases of these elements, in the same method. Most of those were relaxed by a learned potential and then loosely by DFT, which in a few left the potential's cell as it was.", "In our tests the cohesive energies of 22 transition metals missed by 0.4 eV per atom on average, and a compound carries its elements' errors in proportion.", "The states at the Fermi level are averaged over about 0.1 eV.", "A label such as V1 counts that element's sites, in the structure's order.", "The formation energy is relative to bcc V and O₂ molecules.", "Without a U, r²SCAN can turn an insulating oxide or halide with moments into a metal.", "r²SCAN can give a metal moments that are too large, or that the real one lacks, and can choose the wrong order."], "caution": "Some of these results are doubtful; see the notes after them.", "structure": {"cell": {"a": 11.865, "b": 3.656, "c": 10.13, "beta": 100.76}, "sites": [["V", "4i", 0.0878, 0, 0.6381], ["V", "4i", 0.1471, 0, -0.0005], ["V", "4i", 0.2103, 0, 0.3628], ["O", "2a", 0, 0, 0], ["O", "4i", 0.0628, 0, 0.4075], ["O", "4i", 0.1135, 0, 0.8038], ["O", "4i", 0.1766, 0, 0.1982], ["O", "4i", 0.2513, 0, 0.5937], ["O", "4i", 0.32, 0, 0.9991], ["O", "4i", 0.3793, 0, 0.3856]], "relaxed_in": "r²SCAN", "before_relaxation": {"source": "a measured one from the Crystallography Open Database", "space_group": "C2/m", "cell": {"a": 11.922, "b": 3.68, "c": 10.138, "beta": 100.87}, "sites": [["V", "4i", 0.0874, 0, 0.6369], ["V", "4i", 0.1482, 0, 0.0004], ["V", "4i", 0.2132, 0, 0.3651], ["O", "2a", 0, 0, 0], ["O", "4i", 0.0626, 0, 0.4086], ["O", "4i", 0.114, 0, 0.8031], ["O", "4i", 0.1782, 0, 0.2006], ["O", "4i", 0.251, 0, 0.5923], ["O", "4i", 0.3212, 0, 0.9948], ["O", "4i", 0.3819, 0, 0.3878]]}}, "values": {"formation_energy_eV_per_atom": -2.591, "energy_above_hull_meV_per_atom": 0, "cohesive_energy_eV_per_atom": 6.01, "band_gap_eV": 0.0, "states_at_fermi_level_per_eV_per_atom": 0.23, "unenhanced_sommerfeld_coefficient_mJ_per_K2_per_mol_of_atoms": 0.55, "density_g_per_cm3": 3.95, "volume_Å3_per_atom": 11.36, "magnetic_order": "ferromagnetic", "kind_of_order_is_decided_in_this_method": false, "net_moment_μB_per_formula_unit": 4.0, "dimensions_of_bonding": 3, "is_polar": false, "nearest_neighbours_Å": {"V–O": 1.64}, "neighbours": {"V1": "6 O at 1.65 to 2.30 Å [VO₆ octahedron, uneven bonds, angles 74 to 105°]", "V2": "6 O at 1.75 to 2.05 Å [VO₆ octahedron, uneven bonds, angles 78 to 102°]", "V3": "6 O (1 at 1.64, 4 at 1.89 to 1.98 and 1 at 2.30 Å) [VO₆ octahedron, uneven bonds, angles 77 to 104°]", "O1": "2 V at 1.75 Å (180° apart)", "O2": "3 V (1 at 1.76, 1 at 1.89 and 1 at 2.30 Å, the nearest two 151° apart)", "O3 and O4": "2 V (1 at 1.64 to 1.65 and 1 at 1.95 to 1.98 Å) (176 to 179° apart)", "O5": "4 V (2 at 1.92, 1 at 2.07 and 1 at 2.30 Å)", "O6 and O7": "3 V at 1.87 to 2.05 Å"}, "shortest_distances_of_other_pairs_Å": {"V–V": 3.01}, "lowest_mixture_of_other_formulas": [{"formula": "V4O9", "space_group": "Pnma", "share_of_atoms": 0.684, "formation_energy_eV_per_atom": -2.553, "structure_is_from": "the Materials Project"}, {"formula": "VO2", "space_group": "C2/m", "share_of_atoms": 0.316, "formation_energy_eV_per_atom": -2.638, "structure_is_from": "our own calculations"}], "energy_above_that_mixture_meV_per_atom": -11}, "measured": ["Measured at an unlisted temperature: a = 11.922 Å, b = 3.680 Å, c = 10.138 Å and β = 100.87° (Dernier, Materials Research Bulletin 9, 955, 1974; COD 1542187). The relaxed volume is 1.2% smaller. In the measured cell, the relaxed fractional coordinates put every atom within 0.05 Å of its measured place.", "Measured on V6O13 (phase not stated): band gap 0.12 eV (100 K, insulating phase, approximate, angle-integrated photoemission gap, soft X-ray photoemission).", "Measured: density 3.91 g/cm³.", "Measured: density 3.9 g/cm³ (monoclinic).", "Measured: formation enthalpy -4456 kJ/mol (298 K).", "Measured: formation enthalpy -4420 kJ/mol, or -2.41 eV/atom (298 K).", "Measured: volume 11.49 Å³/atom (diffraction)."], "notes_on_the_results": {"notes": ["Another structure of this formula, one from the Materials Project in space group Fmmm, lies 11 meV per atom above the crystal.", "The relaxed crystal is itself among the listed phases, one from the Materials Project, and the Materials Project or the COD lists a sample in its space group.", "The magnetic order is undecided, since the lowest states are too close to rank with confidence.", "It has no gap, as the valence and conduction bands overlap, by at least 0.64 eV."]}, "run_times": {"relaxation_and_ground_state": ["r²SCAN single point (19 atoms, 48 k-points, spin-polarised): 37 s on 4 vCPUs (AMD EPYC).", "r²SCAN single point, 42 runs: from 4 s (19 atoms, 144 k-points, light settings) to 96 s (19 atoms, 432 k-points, spin-polarised) on 16 vCPUs (AMD EPYC), summing to 24 min.", "r²SCAN relaxation, 2 runs (19 atoms, spin-polarised): 1.8 min (180 k-points, 9 steps) and 5.7 min (200 k-points, 12 steps) on 16 vCPUs (AMD EPYC).", "r²SCAN single point with band energies, 3 runs (19 atoms, 432 k-points, spin-polarised): from 34 s (bands at 19 k-points) to 74 s (bands at 283 k-points) on 16 vCPUs (AMD EPYC), summing to 2.5 min.", "Together these used 9.1 vCPU-hours."]}}